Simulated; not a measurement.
{"formula": "Li3Ce2AgS6", "space_group": "C2/m", "property": "electric field gradients and quadrupole couplings", "method": {"name": "r²SCAN", "program": "dft", "known_error": "In our tests on 74 crystals, 83 quadrupole couplings of various elements lay typically 10% from the measured ones, and within 25% four times in five, though small ones can be far off."}, "notes": ["The gradients are for atoms at rest. Vzz is the tensor's principal value of largest size. A coupling is the size of eQVzz/h, for the isotope's tabulated quadrupole moment Q (Stone, IAEA, INDC(NDS)-0833, 2021). A site's number counts its element's sites in the structure's order.", "Spin–orbit coupling is left out, which can move the gradients at and beside Ce. In our tests it moved some heavy elements' by next to nothing, and Bi's in Bi₂Se₃ by over half.", "The remaining notes are on the crystal's structure and ground state.", "r²SCAN leaves the 4f electron of trivalent Ce at the Fermi level, which can make an insulator a metal. A partly filled 4f shell has several states in r²SCAN, and a calculation can end in one that is up to 0.1 eV per atom above the lowest.", "r²SCAN puts Cu's and Ag's filled d levels too high, so such a compound's gap is typically 0.6 to 1.1 eV too narrow, and can close."], "caution": "The crystal's structure or ground state is in some doubt; see the notes after the results.", "structure": {"cell": {"a": 16.544, "b": 3.998, "c": 7.593, "beta": 104.33}, "sites": [["Li", "2a", 0, 0, 0], ["Li", "4i", 0.3377, 0, 0.678], ["Ag", "2c", 0, 0, 0.5], ["Ce", "4i", 0.3461, 0, 0.1936], ["S", "4i", 0.1687, 0, 0.0693], ["S", "4i", 0.1708, 0, 0.5767], ["S", "4i", 0.4943, 0, 0.7541]], "relaxed_in": "r²SCAN", "starting_structure": "a calculated one from the Alexandria database"}, "values": {"sites": {"Li1": {"Vzz_1e21_V_per_m2": 0.04, "asymmetry": 0.79, "Vzz_axis": "towards a neighbouring S", "isotope": "7Li", "quadrupole_coupling_size_MHz": 0.039, "highest_NQR_line_MHz": 0.021}, "Li2": {"Vzz_1e21_V_per_m2": -0.089, "asymmetry": 0.35, "Vzz_axis": "towards a neighbouring S", "isotope": "7Li", "quadrupole_coupling_size_MHz": 0.086, "highest_NQR_line_MHz": 0.044}, "Ag": {"Vzz_1e21_V_per_m2": 2.38, "asymmetry": 0.17}, "Ce": {"Vzz_1e21_V_per_m2": null}, "S1": {"Vzz_1e21_V_per_m2": 0.32, "asymmetry": 0.13, "isotope": "33S", "quadrupole_coupling_size_MHz": 0.541, "highest_NQR_line_MHz": 0.271}, "S2": {"Vzz_1e21_V_per_m2": 3.68, "asymmetry": 0.14, "isotope": "33S", "quadrupole_coupling_size_MHz": 6.18, "highest_NQR_line_MHz": 3.1}, "S3": {"Vzz_1e21_V_per_m2": -5.17, "asymmetry": 0.09, "isotope": "33S", "quadrupole_coupling_size_MHz": 8.67, "highest_NQR_line_MHz": 4.34}}}, "ground_state": {"method": "r²SCAN", "program": "dft", "energy_above_hull_meV_per_atom": 37, "magnetic_order": "none"}, "notes_on_the_results": {"notes": ["In 10²¹ V/m², Vzz comes out as +6.54 (asymmetry 0.64) at Ce. That isn't given as a value, since the f shell may be partly filled, and this calculation can't be relied on for which of its orbitals are filled.", "The remaining notes are on the crystal's structure and ground state.", "Its Ce comes out tetravalent, with no moment, which is doubtful in a compound without N, O, F or Cl: in our tests Ce was trivalent in all 30 such compounds that had a gap and a measured structure, though most of their formulas ask for that. So the real crystal, if it exists, may have moments on Ce, and then a narrower gap or none, whatever the method's usual error."]}, "run_times": {"this_property": ["r²SCAN single point with electric field gradients (12 atoms, 160 k-points): 90 s on 4 vCPUs (Intel Xeon)."]}}